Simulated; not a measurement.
{"formula": "SrPdPt2Ga2", "space_group": "P-3m1", "property": "orbital make-up of the electronic states", "method": {"name": "r²SCAN, with Löwdin's projections of the states", "program": "our DFT code", "known_error": "In our tests on 61 crystals, our DFT code and VASP agreed within 0.05 eV on a centre and 1 point on a share nine times in ten, but another choice of orbitals often changes a share by 10 to 60% of itself, and typically moves a centre by 0.1 eV, or by 0.3 for an early metal's d and 0.7 for a metal's p."}, "notes": ["Our DFT code projects the states on free atoms' orbitals, made orthogonal by Löwdin's method, and our own script averages over energy, so counts and shares are approximate.", "A shell's centre is the mean energy of the middle 80% of its filled states, over all its element's atoms, and its marks are the means around their 10% and 90% points. Its count includes its share of the bonds, so a formally empty shell has one too.", "Energies are from the Fermi level, and states are counted down to −12 eV, or −17 for Ga 4s and Ga 4p. A shell may have gaps between its marks, so its centre is a mean and needn't be a level. Weight in a distant band can pull a mark far out, and the centre too.", "Densities of states are of both spins, and are converged to about 5%, except beside narrow peaks and in dips. Those at the Fermi level are averaged over about 0.1 eV, so beside a steep edge they take in its tail.", "The rest of the states lies in shells that aren't named, such as most elements' outer s, or in no orbital, as between the atoms. Most metals' empty p shells aren't projected on, so their neighbours' counts and shares take in part of that weight.", "The empty d shell of Sr is projected on for the shares, and not for the counts.", "The d shell of Sr is wide enough to take in part of the neighbours' states, so its weight at the Fermi level can be too high.", "These states are calculated without spin–orbit coupling, which would split Pt 5d."], "values": {"filled_shells": {"Pd 4d": {"electrons_per_atom": 9.3, "centre_eV": -2.88, "lower_mark_eV": -5.1, "upper_mark_eV": -1.5}, "Pt 5d": {"electrons_per_atom": 9.1, "centre_eV": -3.3, "lower_mark_eV": -5.1, "upper_mark_eV": -1.9}, "Ga 4s": {"electrons_per_atom": 1.3, "centre_eV": -6.72, "lower_mark_eV": -9.0, "upper_mark_eV": -1.7}, "Ga 4p": {"electrons_per_atom": 2.2, "centre_eV": -3.4, "lower_mark_eV": -6.4, "upper_mark_eV": -0.5}}, "states_at_the_fermi_level_per_eV_per_atom": 0.38, "mean_states_per_eV_per_atom_in_ranges_from_the_fermi_level": {"−1.5 to 0 eV": 0.39, "−0.3 to 0 eV": 0.46, "0 to 0.3 eV": 0.34, "0 to 1.5 eV": 0.34}, "shares_at_the_fermi_level_percent": {"Ga 4p": 36, "Sr 4d": 16, "Pt 5d": 15, "Pd 4d": 11, "Ga 4s": 7, "the rest": 15}, "states_at_the_fermi_level_per_eV_per_atom_of_its_element": {"Sr 4d": 0.36, "Pd 4d": 0.26, "Pt 5d": 0.18, "Ga 4s": 0.076, "Ga 4p": 0.41}}, "structure": {"cell": {"a": 4.33, "c": 7.11}, "sites": [["Sr", "1a", 0, 0, 0], ["Pd", "1b", 0, 0, 0.5], ["Pt", "2d", "1/3", "2/3", 0.3056], ["Ga", "2d", "1/3", "2/3", 0.6726]], "relaxed_in": "r²SCAN", "starting_structure": "a calculated one from the Alexandria database"}, "ground_state": {"method": "r²SCAN", "program": "our DFT code", "energy_above_hull_meV_per_atom": 48, "magnetic_order": "none"}, "notes_on_the_results": {"notes": ["Within 1.5 eV of the Fermi level the density of states, per eV and atom and averaged over about 0.1 eV, is highest (0.70) at the lower end of that range. Within 1.5 eV of the Fermi level it is lowest (0.26) at +1.40 eV."]}, "run_times": {"this_property": ["Our DFT code, r²SCAN single point with density of states, 2 runs (6 atoms, 500 k-points, 3,240-point k-mesh for the density of states): 17 to 24 s each on 16 vCPUs.", "Of these, the runs added for the analysis of the shells (methods run: r²SCAN) used 6.4 vCPU-minutes.", "Of these, the runs added for the analysis of the Fermi level (methods run: r²SCAN) used 4.5 vCPU-minutes.", "A calculation may also rest on runs that weren't added for it."]}}